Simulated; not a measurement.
{"formula": "LiAlSi2O6", "space_group": "C2/c", "property": "point defect", "of": {"defect": "Si on Al's site"}, "method": {"name": "r²SCAN supercell at one k-point, searched from several starting structures in PBEsol, relaxed in VASP, given its energies by single points in our DFT code, corrected for its size, and set against HSE06's band edges", "program": "VASP 6.6.1 for the supercells' structures, with our DFT code for their energies, our DFT code for the band edges and the permittivity, and pydefect 0.10.1 for the correction", "known_error": "This sort of defect wasn't checked systematically, but donors' levels deeper than 0.1 eV were 0.4 eV from measured ones on average, and anion vacancies' 0.6 eV; formation energies were 0.5 eV off for Schottky and Frenkel pairs, nearly all in halides, and a like calculation of neutral oxygen vacancies was 0.8 eV off. All those tests but the oxygen vacancies' had VASP's energies for the supercells, and not our DFT code's. The cells weren't relaxed again in our DFT code, which would usually change the energies only slightly. A capture's relaxation and emission peak are more sensitive to that."}, "notes": ["Charges from +1 to −1 were calculated, in a supercell of 80 atoms whose images lie 9.5 Å apart. There, at one mean-value k-point, away from Γ, VASP relaxed eleven defect structures with PBEsol, and then, with r²SCAN, the best at each charge that the defect held. A relaxation stops, often at its first step in the second functional, once it is predicted to gain under 4 meV more in the first or 8 meV in the second, and that gain is counted. One that runs out of steps may have up to 50 meV left. The size correction (after Kumagai and Oba) uses a static permittivity of 7.0 to 13.4 by axis.", "The remaining notes are on the crystal's structure and ground state.", "The gap in r²SCAN is typically 20 to 30% too narrow, by our tests."], "caution": "Some of these results are doubtful; see the notes after them.", "values": {"host_band_gap_eV": 7.54, "stable_charges": [1, -1], "transition_levels": [{"charges": "+1/-1", "above_valence_band_eV": 6.16, "below_conduction_band_eV": 1.38}], "formation_energy_with_fermi_level_at_valence_band_top_eV": {"+1": -3.2, "0": 3.21, "-1": 9.13}, "formation_energy_with_fermi_level_in_mid_gap_eV": 0.57, "growth_for_these_energies": {"favours_the_defect": "most", "chemical_potentials_from_elements_at_0_K_eV": {"Si": 0.0, "Al": -1.75}, "in_equilibrium_with": ["the phases into which the crystal would decompose, in its place", "elemental Si", "solid SiO₂ from the Materials Project", "solid LiAlSiO₄ from the Materials Project", "solid Li₂Si₂O₅ from the Materials Project"]}, "opposite_growth": {"chemical_potentials_from_elements_at_0_K_eV": {"Si": -6.86, "Al": -6.64}, "in_equilibrium_with": ["the phases into which the crystal would decompose, in its place", "O₂ gas at 1000 K and 1 bar", "solid SiO₂ from the Materials Project", "solid Al₂SiO₅ from the Materials Project"], "adds_to_formation_energy_eV": 1.97}, "capture_of_a_carrier": {"charge_before": -1, "captures": "hole", "zero_phonon_line_eV": 5.91, "relaxation_energy_eV": 1.91, "mean_phonon_energy_meV": 73, "huang_rhys_factor": 26.3, "classical_barrier_to_nonradiative_capture_eV": 2.11, "emission_peak_if_radiative_eV": 4.01, "emission_width_at_300_K_eV": 0.93}}, "structure": {"cell": {"a": 9.495, "b": 8.388, "c": 5.221, "beta": 110.42}, "sites": [["Li", "4e", 0, 0.2284, 0.25], ["Al", "4e", 0, 0.5929, 0.25], ["Si", "8f", 0.2061, 0.0937, 0.7416], ["O", "8f", 0.1095, 0.4171, 0.1416], ["O", "8f", 0.1348, 0.2673, 0.6997], ["O", "8f", 0.1441, 0.0158, 0.4367]], "relaxed_in": "r²SCAN", "starting_structure": "a measured one from the Crystallography Open Database"}, "ground_state": {"method": "r²SCAN", "program": "our DFT code", "energy_above_hull_meV_per_atom": 7, "magnetic_order": "none"}, "notes_on_the_results": {"notes": ["Aligned by the mean electrostatic potential, HSE06's valence-band top lies 0.88 eV below r²SCAN's, and its conduction-band bottom 0.20 eV above r²SCAN's, whose gap is 6.46 eV with the supercell's settings. Unless it is said below, a deep level stays put while those edges move, so its depth changes by that edge's shift.", "The formation energies and levels are from single points in our DFT code with r²SCAN, at the same k-point, on the structures that VASP relaxed: the perfect cell's and the defect's at charges of +1, 0 and −1. The elements' energies are our DFT code's too, as the chemical potentials are. The structures, the spins, the orbitals that decide which states count and the relaxation that follows a capture are VASP's. So are r²SCAN's own gap and band edges above, and the energy by which the perfect crystal traps a carrier, which therefore compares only roughly with the energies here.", "The level (+1/−1) takes more than one electron at once (negative U), and there the charge 0 lies 0.25 eV higher.", "At a charge of +1, it has 6 O at 1.73 to 1.91 Å, where Al had 6 O at 1.82 to 2.00 Å. At a charge of −1, it has 3 O at 1.75 to 1.88 Å, where Al had 6 O at 1.82 to 2.00 Å (of which 3 O are now 2.58 to 2.71 Å away), and lies 0.5 Å off the site, and 3 O atoms have moved 0.7 to 0.8 Å off their sites.", "These energies put the crystal 7 meV per atom above its competing phases of other formulas, which is within the functional's error, so it is taken as level with them, which narrows the chemical potentials' range or fixes them.", "At a charge of −1 the defect can capture a hole from the valence-band top, which frees 5.91 eV. The atoms then move, by 3.7 amu^½ Å in mass-weighted distance, and give 1.91 eV to phonons, so the emission peaks at 4.01 eV. Of that relaxation, 0.53 eV is the correction for the cell's size, mostly for the ions' polarisation beyond it. The motion and its forces are only those within the cell. By the forces that set off that motion, the phonons' mean energy is 73 meV, and so the Huang–Rhys factor is 26. That makes the band 0.88 eV wide at half its height in the cold, and 0.93 eV at 300 K. The two states' parabolas cross 2.1 eV up, which is the classical barrier to capture without light. Any error in HSE06's gap passes into these energies. This capture is at the level (0/−1), 5.91 eV above the valence-band top and 1.63 eV below the conduction-band bottom. That isn't among the levels above, since the state at a charge of 0 misses being stable by 0.25 eV where it comes nearest. In that state, with one unpaired electron and 54% of the atoms' spin on one Si, it has 3 O at 1.68 to 1.80 Å, where Al had 6 O at 1.82 to 2.00 Å (of which 3 O are now 2.28 to 2.46 Å away), and lies 0.3 Å off the site. Stiff modes rule the phonons' mean energy, so the Huang–Rhys factor is a lower bound. The hole is taken from its band's edge, though by this method it first traps itself in this crystal, by 1.02 eV, which would lower the zero-phonon line by as much. In our tests in GaN, this method's emission peaks were 0.15 to 0.9 eV too low.", "O₂ is taken as no richer than at 1000 K and 1 bar, and all else is at 0 K. With the Fermi level less than 3.20 eV above the valence-band top its energy is below zero, so it would form until it had pushed the Fermi level back.", "Only the nearest neighbours are listed, so longer bonds may be left out. HSE06 often makes so wide a gap too narrow, by a few tenths of an eV or, in the widest, by over 2 eV, so levels may lie further from one edge or both than is given, and one just inside the true gap may be missed. The edges' error also passes into the formation energies of charged states, and of those with a shallow or localised carrier."]}, "run_times": {"this_property": ["Our DFT code, r²SCAN single point (20 atoms, 48 k-points): 7 s on 4 vCPUs (AMD EPYC).", "Our DFT code, HSE06 single point with band energies (20 atoms, 30 k-points, bands at 1 k-point): 32 s on 16 vCPUs (AMD EPYC).", "Our DFT code, r²SCAN single point with band energies (20 atoms, 96 k-points, bands at 4 k-points): 13 s on 4 vCPUs (AMD EPYC).", "Our DFT code, r²SCAN DFPT Γ-point phonons, permittivity and Born charges with their ground state (20 atoms, 48 k-points, further k-points of its own for the field's response): 26 s on 16 vCPUs (AMD EPYC).", "pydefect, finite-size charge corrections, 11 runs: 2 to 3 s each on 4 vCPUs (AMD EPYC), summing to 23 s.", "Our DFT code, r²SCAN single point, 4 runs (80 atoms, 1 k-point): from 14 s to 78 s (spin-polarised) on 4 vCPUs (Intel Xeon), summing to 2.8 min.", "Its runs, timed or not, include those on the perfect crystal, and any on an element, but not those behind its hull of competing phases."]}}